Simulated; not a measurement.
{"formula": "TlAgInCl6", "space_group": "C2", "property": "band gap", "method": {"name": "HSE06, without phonons or spin–orbit coupling, but for the values that name the coupling", "program": "dft", "known_error": "We have no test on such magnets, and in our tests on 44 magnetic insulators of 3d metals HSE06 missed the measured gap by 0.7 eV on average."}, "notes": ["Whether the gap is direct is judged in the zone of the magnetic cell, which is twice as large as the crystal's primitive cell and folds its bands.", "That is with the moments along c, and is only an estimate, since a magnet's band edges may be other states in the two methods.", "The remaining notes are on the crystal's structure and ground state.", "r²SCAN+rVV10 can choose the wrong magnetic order, or give one to a crystal that really has none."], "structure": {"cell": {"a": 6.931, "b": 11.058, "c": 6.703, "beta": 94.32}, "sites": [["Tl", "2a", 0, 0, 0], ["Ag", "2b", 0, 0.6783, 0.5], ["In", "2b", 0, 0.3343, 0.5], ["Cl", "4c", 0.1274, 0.5131, 0.72], ["Cl", "4c", 0.1722, 0.1978, 0.7428], ["Cl", "4c", 0.196, 0.8332, 0.6957]], "relaxed_in": "r²SCAN+rVV10", "starting_structure": "a calculated one from the Alexandria database"}, "values": {"band_gap_eV": 1.1, "gap_type": "indirect", "least_direct_gap_eV": 1.15, "band_gap_with_spin_orbit_eV": 1.09, "sizes_of_the_largest_moments_within_atomic_spheres_μB": {"Ag": 0.41, "Cl": 0.13}}, "ground_state": {"method": "r²SCAN+rVV10", "program": "dft", "energy_above_hull_meV_per_atom": 59, "band_gap_eV": 0.44, "band_gap_with_spin_orbit_eV": 0.43, "magnetic_order": "antiferromagnetic"}, "notes_on_the_results": {"notes": ["The gap with spin–orbit coupling is HSE06's, less the 0.01 eV that the coupling takes from the gap in r²SCAN+rVV10 on this structure.", "The coupling changes the ground state's gap by at most a third, and on average narrows its direct gaps by under a third of the least one, so the bands are taken not to be inverted by it."]}, "run_times": {"this_property": ["HSE06 single point with band energies (18 atoms, 18 k-points, bands at 8 k-points, spin-polarised): 92 s on 16 vCPUs (Intel Xeon)."]}}